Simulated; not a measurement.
{"formula": "NaC3O3", "space_group": "Fddd", "property": "refractive index and optical absorption", "method": {"name": "r²SCAN by independent particles, moved to HSE06's gap, without excitons, local fields, phonons or spin–orbit coupling", "program": "dft", "known_error": "In our tests on 54 crystals with direct gaps over 1.2 eV, it missed the refractive index measured below the gap by 3% on average, while Abbe numbers were about a quarter too high, and absorption near the edge was often only half the measured."}, "notes": ["Local fields, which are strong in a molecule or a molecular ion, would lower the index most along its bonds, and can halve the birefringence, though they hardly changed a carbonate's.", "The onsets share the error of HSE06's gap. In our tests on 150 semiconductors to which it gave 1 to 4 eV, HSE06 missed the measured gap by 0.3 eV on average, and was up to about 1 eV too narrow in ionic ones.", "Coordinates of k are in the reciprocal axes of the conventional cell."], "structure": {"origin_choice": 2, "cell": {"a": 7.901, "b": 11.34, "c": 14.253}, "sites": [["Na", "16f", 0.125, 0.2713, 0.125], ["C", "16g", 0.125, 0.125, 0.5216], ["C", "32h", 0.0354, 0.368, 0.9264], ["O", "16g", 0.125, 0.125, 0.4343], ["O", "32h", 0.0781, 0.3568, 0.2814]], "relaxed_in": "r²SCAN", "starting_structure": "a measured one from the Crystallography Open Database"}, "values": {"refractive_index_at_long_wavelengths": 2.45, "electronic_permittivity": 6.02, "refractive_index_at_589_nm": 2.35, "refractive_index_at_589_nm_by_polarisation": {"along a": 3.13, "along b": 1.47, "along c": 2.25}, "birefringence_at_long_wavelengths": 1.268, "birefringence_at_589_nm": 1.66, "abbe_number": null, "onset_of_direct_absorption_at_1_per_μm_eV": 1.61, "onset_above_band_gap_eV": 0.19, "onset_of_direct_absorption_at_10_per_μm_eV": 1.65, "direct_absorption_at_589_nm_per_μm": 57, "efficiency_of_an_ideal_solar_cell_0.5_μm_thick_by_direct_absorption_percent": 25.6}, "ground_state": {"method": "r²SCAN", "program": "dft", "energy_above_hull_meV_per_atom": 268, "magnetic_order": "none"}, "notes_on_the_results": {"notes": ["Every transition is moved up by 0.41 eV, which makes the least direct gap 1.61 eV, as in HSE06. The band gap in HSE06 is 1.42 eV, and without phonons nothing is absorbed between the two.", "The transition across r²SCAN's least direct gap, at a point near k = (0.5, 0, 0), is weak: its Kane energy 2|p|²/m is 0.69 eV, as a mean over polarisations (0.00 along a, 0.00 along b and 2.1 along c). No transition at that point up to 3.0 eV higher has a mean Kane energy of 1 eV. But absorption is strong just above that gap, so the transition across the least direct gap doesn't describe the edge.", "Some polarisation reaches 1 per μm at 1.61 eV, and at 1.72 eV all of them do, a spread of 0.11 eV. By axis, it is first reached at 1.66 eV along a, 1.72 eV along b and 1.61 eV along c.", "Up to 9 eV, the mean ε₂, smoothed by 0.1 eV, has peaks of 15 at 1.9 eV, 0.28 at 3.6 eV and 2.9 at 5.9 eV.", "Light of 589 nm lies above the direct gap, so the index there is the real part of a complex one, which we haven't tested and which can change fast with the wavelength. The mean index doesn't rise from 656 nm to 486, where it is 3.53 and 1.14, so it has no Abbe number.", "Sunlight (AM1.5G) offers 32.2 mA/cm² above the band gap of 1.42 eV, of which a film 500 nm thick on a mirror, with no reflection at its front, absorbs 25.0 by direct transitions. With only the radiative loss of a perfect absorber with that gap, a film's efficiency would be 25.6%.", "The remaining notes are on the crystal's structure and ground state.", "At its size, the gap in r²SCAN is typically 20 to 40% too narrow, by our tests, and can be under half the real one."]}, "run_times": {"this_property": ["HSE06 single point with band energies (28 atoms, 45 k-points, bands at 8 k-points): 26 s on 16 vCPUs (AMD EPYC).", "r²SCAN single point with independent-particle optics (28 atoms, 63 k-points, 152 bands, k·p interpolation between the k-points): 50 s on 4 vCPUs (AMD EPYC).", "r²SCAN single point with independent-particle optics (28 atoms, 63 k-points, 1 k-point for the optics, 35 empty bands): 20 s on 4 vCPUs (AMD EPYC).", "Together these used 12 vCPU-minutes."]}}